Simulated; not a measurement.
{"formula": "LaPd2Sb2", "space_group": "P4/nmm", "property": "electric field gradients and quadrupole couplings", "method": {"name": "r²SCAN", "program": "dft", "known_error": "In our tests on 74 crystals, 83 quadrupole couplings of various elements lay typically 10% from the measured ones, and within 25% four times in five, though small ones can be far off."}, "notes": ["The gradients are for atoms at rest. Vzz is the tensor's principal value of largest size. A coupling is the size of eQVzz/h, for the isotope's tabulated quadrupole moment Q (Stone, IAEA, INDC(NDS)-0833, 2021). A site's number counts its element's sites in the structure's order.", "Spin–orbit coupling is left out, which can move the gradients at and beside Sb. In our tests it moved some heavy elements' by next to nothing, and Bi's in Bi₂Se₃ by over half."], "caution": "Some of these results are doubtful; see the notes after them.", "structure": {"origin_choice": 2, "cell": {"a": 4.684, "c": 10.472}, "sites": [["La", "2c", 0.25, 0.25, 0.2416], ["Pd", "2a", 0.75, 0.25, 0], ["Pd", "2c", 0.25, 0.25, 0.624], ["Sb", "2b", 0.75, 0.25, 0.5], ["Sb", "2c", 0.25, 0.25, 0.8728]], "relaxed_in": "r²SCAN", "starting_structure": "a calculated one from the Materials Project"}, "values": {"sites": {"La": {"Vzz_1e21_V_per_m2": 0.8, "asymmetry": 0.0, "isotope": "139La", "quadrupole_coupling_size_MHz": 3.97, "highest_NQR_line_MHz": 0.851}, "Pd1": {"Vzz_1e21_V_per_m2": null}, "Pd2": {"Vzz_1e21_V_per_m2": null}, "Sb1": {"Vzz_1e21_V_per_m2": -19.0, "asymmetry": 0.0, "Vzz_axis": "along c", "isotope": "121Sb", "quadrupole_coupling_size_MHz": 250, "highest_NQR_line_MHz": 74.9}, "Sb2": {"Vzz_1e21_V_per_m2": 1.73, "asymmetry": 0.0, "Vzz_axis": "along c (towards a neighbouring Pd)", "isotope": "121Sb", "quadrupole_coupling_size_MHz": 22.7, "highest_NQR_line_MHz": 6.81}}}, "ground_state": {"method": "r²SCAN", "program": "dft", "energy_above_hull_meV_per_atom": 0, "magnetic_order": "none"}, "notes_on_the_results": {"notes": ["In 10²¹ V/m², Vzz comes out as −0.96 (asymmetry 0.00) at Pd1 and −1.24 (asymmetry 0.00) at Pd2. That isn't given as a value, since it's what is left of large parts that cancel, on which our codes have disagreed.", "By Löwdin's projections, Sb1's p orbital along the axis of Vzz holds 1.29 electrons, and the two across it 1.07 each on average; Sb2's p orbital along the axis of Vzz holds 1.19 electrons, and the two across it 1.22 each on average. These counts move charge from anions to cations, so they compare only between sites with like neighbours, and to about 0.03 electron. They can explain a change of tens of percent in a gradient, but no smaller one.", "At La, a coarser mesh of k-points may change the gradient by up to a quarter, or by 0.04 × 10²¹ V/m² where it is small.", "The remaining notes are on the crystal's structure and ground state.", "Learned potentials relaxed some other structures of this formula and put them higher, and DFT didn't calculate them, so one may still be lower."]}, "run_times": {"this_property": ["r²SCAN single point with electric field gradients (10 atoms, 1,690 k-points): 15 s on 16 vCPUs (AMD EPYC).", "r²SCAN single point with electric field gradients (10 atoms, 784 k-points): 17 s on 4 vCPUs (AMD EPYC).", "r²SCAN single point (10 atoms, 384 k-points): 24 s on 4 vCPUs (Intel Xeon).", "Together these used 6.7 vCPU-minutes."]}}